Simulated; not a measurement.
{"formula": "Ba3Ho2Cu2PtO10", "space_group": "C2/m", "property": "magnetic ground state among collinear orders", "method": {"name": "r²SCAN+U (U = 3 eV on Cu)", "program": "our DFT code", "known_error": "It can choose the wrong order, or give one to a crystal that really has none, and on three antiferromagnets of divalent Cu in our tests, r²SCAN with a U made the strongest coupling 1.3 to 1.9 times the measured one. Its competing phases and elements may have used one too. Put on one zero, their energies agreed within 0.13 meV per atom in nine of ten, but about one magnetic run in fifty ended in another state."}, "notes": ["The moments are spins alone, and a site's is that within a sphere whose radius is about 0.4 of its atom's shortest bond.", "A label such as O2 counts that element's sites, in the structure's order.", "The values with spin–orbit coupling rest on a further run, with no atom moved and the spins started along c. All the others leave it out. That run, and the one without it on the same k-points, are VASP's in r²SCAN+U, since our DFT code can't add it with our PAW files that hold 4f electrons in the core. VASP's hold them there too.", "Ho is calculated as trivalent, with its 4f electrons held in the core, so their moment and levels are left out. Its PAW file is pslibrary's, regenerated with an added f projector that was set by agreement with VASP.", "The ground state's band edges weren't searched for again with spin–orbit coupling, so its gap with that may be too wide. VASP's runs for spin–orbit coupling didn't start from the ground state's filling of the orbitals, and with a U they may have ended in others.", "In our tests on ten oxides and oxychlorides of divalent Cu, the gap in r²SCAN with a U missed measured ones by 0.4 eV on average, and was from 1.0 too narrow to 0.4 too wide.", "With spin–orbit coupling a gap in r²SCAN+U is usually too narrow, so it needn't be nearer the real one than the gap without.", "The ground state's values with spin–orbit coupling are our DFT code's without it, plus the changes that VASP finds in r²SCAN+U, since our DFT code can't add it with our PAW files that hold 4f electrons in the core.", "Where Cu is beyond divalent, the gap and the moments can be false: r²SCAN with a U gave both to LaCuO₃, whose films are paramagnetic metals (Wang et al., arXiv:2504.07369, 2025)."], "caution": "Some of these results are doubtful; see the notes after them.", "values": {"magnetic_order_without_4f_moments": "antiferromagnetic", "kind_of_order_is_decided_in_this_method": true, "net_moment_without_4f_moments_μB_per_formula_unit": 0.0, "site_moments_without_4f_moments_μB": {"Cu": [0.63, -0.63], "O2": [0.08, -0.08], "O3": [0.1, -0.1]}, "with_spin_orbit": {"sizes_of_spin_moments_without_4f_moments_μB": {"Cu": 0.67}}, "without_it_on_the_same_k_points": {"sizes_of_spin_moments_without_4f_moments_μB": {"Cu": 0.68}}, "list_of_orders": [{"order": "the ground state's order (spins opposed in all of the Cu–Cu pairs at 3.23 Å, all at 5.44 Å and half at 5.82 Å)", "energy_meV_per_magnetic_atom": -3.0}, {"order": "spins opposed in all of the Cu–Cu pairs at 3.23 Å, all at 5.44 Å and 3/4 at 5.82 Å", "energy_meV_per_magnetic_atom": -2.3}, {"order": "spins opposed in all of the Cu–Cu pairs at 3.23 Å, none at 5.44 Å and none at 5.82 Å", "energy_meV_per_magnetic_atom": -2.2}, {"order": "spins opposed in none of the Cu–Cu pairs at 3.23 Å, all at 5.44 Å and none at 5.82 Å", "energy_meV_per_magnetic_atom": -1.8}, {"order": "parallel spins", "energy_meV_per_magnetic_atom": 0}]}, "structure": {"cell": {"a": 12.464, "b": 5.811, "c": 7.364, "beta": 105.7}, "sites": [["Ba", "2a", 0, 0, 0], ["Ba", "4i", 0.1522, 0, 0.5374], ["Ho", "4i", 0.3107, 0, 0.1259], ["Cu", "4i", 0.4092, 0, 0.797], ["Pt", "2d", 0, 0.5, 0.5], ["O", "4i", 0.3333, 0, 0.4521], ["O", "8j", 0.0184, 0.2802, 0.7199], ["O", "8j", 0.1836, 0.2707, 0.1268]], "relaxed_in": "r²SCAN+U (U = 3 eV on Cu)", "starting_structure": "a calculated one from the Materials Project"}, "ground_state": {"method": "r²SCAN+U", "program": "our DFT code", "energy_above_hull_meV_per_atom": 0}, "notes_on_the_results": {"notes": ["By their coarse meshes of k-points, the list's energies can be several meV off.", "Spins are opposed in all of the Cu–Cu pairs at 3.23 Å. The spins form alternating (001) layers, 2.9 to 4.2 Å apart.", "This is the lowest state found from 13 collinear starts. The list's distances and energies, per Cu, are from rougher runs with fewer k-points, on the structure relaxed from parallel spins. With the full k-points, and relaxed only where that promised a gain, this state lies 3.0 meV per Cu below parallel spins. Relaxing this order promised next to no gain, so its structure is the one to which the parallel start relaxed. The list leaves out further states, from −1.6 up.", "The electrons with a U may settle in several states, and this is the lowest that a search found in this cell."]}}